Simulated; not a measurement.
{"formula": "Ca2Ag", "space_group": "Pnma", "property": "orbital make-up of the electronic states", "method": {"name": "r²SCAN, with Löwdin's projections of the states", "program": "our DFT code", "known_error": "In our tests on 61 crystals, our DFT code and VASP agreed within 0.05 eV on a centre and 1 point on a share nine times in ten, but another choice of orbitals often changes a share by 10 to 60% of itself, and typically moves a centre by 0.1 eV, or by 0.3 for an early metal's d and 0.7 for a metal's p."}, "notes": ["Our DFT code projects the states on free atoms' orbitals, made orthogonal by Löwdin's method, and our own script averages over energy, so counts and shares are approximate.", "A shell's centre is the mean energy of the middle 80% of its filled states, over all its element's atoms, and its marks are the means around their 10% and 90% points. Its count includes its share of the bonds, so a formally empty shell has one too.", "Energies are from the Fermi level, and states are counted down to −12 eV. A shell may have gaps between its marks, so its centre is a mean and needn't be a level. Weight in a distant band can pull a mark far out, and the centre too.", "Densities of states are of both spins, and are converged to about 5%, except beside narrow peaks and in dips. Those at the Fermi level are averaged over about 0.1 eV, so beside a steep edge they take in its tail.", "The empty d shell of Ca is projected on for the shares, and not for the counts.", "The d shell of Ca is wide enough to take in part of the neighbours' states, so its weight at the Fermi level can be too high."], "caution": "Some of these results are doubtful; see the notes after them.", "values": {"filled_shells": {"Ag 4d": {"electrons_per_atom": 9.9, "centre_eV": -5.22, "lower_mark_eV": -5.8, "upper_mark_eV": -4.6}}, "states_at_the_fermi_level_per_eV_per_atom": 0.69, "mean_states_per_eV_per_atom_in_ranges_from_the_fermi_level": {"−1.5 to 0 eV": 0.5, "−0.3 to 0 eV": 0.67, "0 to 0.3 eV": 0.86, "0 to 1.5 eV": 1.05}, "shares_at_the_fermi_level_percent": {"Ca 3d": 54, "Ag 4d": 1, "the rest": 45}, "states_at_the_fermi_level_per_eV_per_atom_of_its_element": {"Ca 3d": 0.55, "Ag 4d": 0.023}}, "structure": {"cell": {"a": 6.186, "b": 4.434, "c": 14.509}, "sites": [["Ca", "4c", 0.131, 0.25, 0.0956], ["Ca", "4c", 0.3659, 0.25, 0.8335], ["Ag", "4c", 0.1366, 0.25, 0.4813]], "relaxed_in": "r²SCAN", "starting_structure": "a guess, made by putting other elements into another crystal's structure, and relaxing or resizing it with learned potentials"}, "ground_state": {"method": "r²SCAN", "program": "our DFT code", "energy_above_hull_meV_per_atom": 30, "magnetic_order": "none"}, "notes_on_the_results": {"notes": ["Within 1.5 eV of the Fermi level the density of states, per eV and atom and averaged over about 0.1 eV, is highest (1.40) at +1.20 eV. Within 1.5 eV of the Fermi level it is lowest (0.38) at −1.30 eV.", "The rest of the states lies in shells that aren't named, such as most elements' outer s, or in no orbital, as between the atoms. At the Fermi level it is so large that the named shells are a poor description. Most metals' empty p shells aren't projected on, so their neighbours' counts and shares take in part of that weight.", "The remaining notes are on the crystal's structure and ground state.", "Another structure of this formula, one from Alexandria in space group Pnma too but with its atoms arranged differently, lies 19 meV per atom below the crystal."]}, "run_times": {"this_property": ["Our DFT code, r²SCAN single point with density of states, 2 runs (12 atoms, 144 k-points, 825-point k-mesh for the density of states): 54 to 64 s each on 16 vCPUs (Intel Xeon).", "Of these, the runs added for the analysis of the shells (methods run: r²SCAN) used 17 vCPU-minutes.", "Of these, the runs added for the analysis of the Fermi level (methods run: r²SCAN) used 14 vCPU-minutes.", "A calculation may also rest on runs that weren't added for it."]}}